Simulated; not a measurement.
{"series": "Capture at the (+2/+1) level of As_C in diamond, alone and with a neighbouring defect", "what_changes": "the neighbour", "about": "These values are gathered from the members' own records, and the series may have further members that aren't given here. A pair of members is compared in the methods that have both. The methods disagree on it if two put it in opposite orders, each by more than any stated margin, and it's otherwise too close to tell if one is within that margin. Signs are counted likewise. A percentage is null where the mean size is within the margin. Agreement between methods doesn't show that they're right.", "quantities": [{"quantity": "the level above the valence band, in eV", "methods_and_checks": ["DFT, in supercells of 120 to 224 sites, with the screened hybrid HSE06, r²SCAN with 1/ε∞ of exact exchange (DD-r²SCAN), the middle-range hybrid HISS and plain r²SCAN. Each has its own band edges and its own curves, along the line between the two charges' minima. A small v is a vacancy. HSE06's levels passed their lab check, missing 55 measured ones, mostly in Si, Ge and GaN, by 0.13 eV on average (10% of the gap), while HISS's and r²SCAN's failed it. HSE06's differences within a host missed by 0.14 eV, nearly their own mean size, its only three in oxides were about 0.4 eV too shallow, and no gate oxide or silicon nitride was checked."], "members": [{"member": "As_C–H_i", "note": "Its own record has further notes.", "HISS": 0.92}, {"member": "As_C–C_i", "note": "Its own record has further notes. It's outside the gap in r²SCAN.", "HSE06": 0.06, "DD-r²SCAN": 0.07, "HISS": 0.23, "r²SCAN": -0.39}, {"member": "As_C–N_C", "note": "Its own record has further notes.", "HSE06": 2.32, "DD-r²SCAN": 2.29, "HISS": 2.58, "r²SCAN": 1.7}, {"member": "As_C–O_C", "note": "Its own record has further notes.", "HSE06": 0.43, "DD-r²SCAN": 0.68, "HISS": 0.9, "r²SCAN": 0.05}, {"member": "Al_C–As_C", "note": "Its own record has further notes.", "HSE06": 0.51, "DD-r²SCAN": 0.59, "HISS": 0.68}, {"member": "As_C–As_C", "note": "+1 is never the stable charge if another defect of the same atoms counts at 0. Its own record has further notes.", "HSE06": 3.51, "DD-r²SCAN": 3.63, "HISS": 4.05, "r²SCAN": 2.88}]}, {"quantity": "the mean of the two charges' relaxation energies, in eV", "methods_and_checks": ["DFT, in supercells of 120 to 224 sites, with the screened hybrid HSE06, r²SCAN with 1/ε∞ of exact exchange (DD-r²SCAN), the middle-range hybrid HISS and plain r²SCAN. Each has its own band edges and its own curves, along the line between the two charges' minima. A small v is a vacancy. These missed their lab check: 20 in HSE06, mostly in GaN, were too large by 0.17 eV on average (53% of their mean), as an offset and not a factor, though changes within a host were good to 28%."], "members": [{"member": "As_C–H_i", "note": "Its own record has further notes.", "HSE06": 1.42, "HISS": 1.43}, {"member": "As_C–C_i", "note": "Its own record has further notes."}, {"member": "As_C–N_C", "note": "Its own record has further notes.", "HSE06": 1.19, "DD-r²SCAN": 1.27, "HISS": 1.43, "r²SCAN": 1.1}, {"member": "As_C–O_C", "note": "Its own record has further notes. HSE06's, DD-r²SCAN's and r²SCAN's rest on an extended curve.", "HSE06": 1.25, "DD-r²SCAN": 1.31, "HISS": 1.47, "r²SCAN": 1.1}, {"member": "Al_C–As_C", "note": "Its own record has further notes.", "HSE06": 0.52, "DD-r²SCAN": 0.51, "HISS": 0.59, "r²SCAN": 0.43}, {"member": "As_C–As_C", "note": "+1 is never the stable charge if another defect of the same atoms counts at 0. Its own record has further notes.", "HSE06": 0.53, "DD-r²SCAN": 0.56, "HISS": 0.6, "r²SCAN": 0.46}]}, {"quantity": "the classical barrier to capturing an electron, in eV, where the level is in the gap and the curves give one under 2.5", "methods_and_checks": ["DFT, in supercells of 120 to 224 sites, with the screened hybrid HSE06, r²SCAN with 1/ε∞ of exact exchange (DD-r²SCAN), the middle-range hybrid HISS and plain r²SCAN. Each has its own band edges and its own curves, along the line between the two charges' minima. A small v is a vacancy. These missed their lab check: half of 16 in HSE06 were 0.12 to 2.3 eV where the measured activation energy is under 0.09, so a high one doesn't show that the real capture is slow."], "members": [{"member": "As_C–H_i", "note": "Its own record has further notes. HSE06's is 0.3 to 1.0, by where the extension begins. HISS's rests on an extended curve. In HSE06 the range of the electron's barrier includes an extension from a point at which two orbitals seem to mix, which tends to be too high."}, {"member": "As_C–C_i", "note": "Its own record has further notes. HSE06's is over 2.5."}, {"member": "As_C–N_C", "note": "Its own record has further notes. HSE06's is 0.4 to 1.2, by where the extension begins."}, {"member": "As_C–O_C", "note": "Its own record has further notes. HSE06's is not found, as the level stops moving."}, {"member": "Al_C–As_C", "note": "Its own record has further notes. HSE06's is over 2.5."}, {"member": "As_C–As_C", "note": "+1 is never the stable charge if another defect of the same atoms counts at 0. Its own record has further notes. HSE06's is 0.7 to 2.0, by where the extension begins. HISS's rests on an extended curve. In HSE06 the range of the electron's barrier includes an extension from a point at which two orbitals seem to mix, which tends to be too high."}]}, {"quantity": "the classical barrier to capturing a hole, in eV, where the level is in the gap and the curves give one under 2.5", "methods_and_checks": ["DFT, in supercells of 120 to 224 sites, with the screened hybrid HSE06, r²SCAN with 1/ε∞ of exact exchange (DD-r²SCAN), the middle-range hybrid HISS and plain r²SCAN. Each has its own band edges and its own curves, along the line between the two charges' minima. A small v is a vacancy. These missed their lab check: half of 16 in HSE06 were 0.12 to 2.3 eV where the measured activation energy is under 0.09, so a high one doesn't show that the real capture is slow."], "members": [{"member": "As_C–H_i", "note": "Its own record has further notes."}, {"member": "As_C–C_i", "note": "Its own record has further notes.", "HSE06": 0.01, "DD-r²SCAN": 0.01, "HISS": 0.02}, {"member": "As_C–N_C", "note": "Its own record has further notes."}, {"member": "As_C–O_C", "note": "Its own record has further notes."}, {"member": "Al_C–As_C", "note": "Its own record has further notes.", "HSE06": 0.0, "DD-r²SCAN": 0.01, "HISS": 0.01, "r²SCAN": 0.05}, {"member": "As_C–As_C", "note": "+1 is never the stable charge if another defect of the same atoms counts at 0. Its own record has further notes. HSE06's is over 2.5."}]}]}